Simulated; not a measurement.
{"formula": "C20H15AuN2Sn", "space_group": "C2/c", "property": "orbital make-up of the electronic states", "method": {"name": "r²SCAN+rVV10, with Löwdin's projections of the states", "program": "our DFT code", "known_error": "In our tests on 61 crystals, our DFT code and VASP agreed within 0.05 eV on a centre and 1 point on a share nine times in ten, but another choice of orbitals often changes a share by 10 to 60% of itself, and typically moves a centre by 0.1 eV, or by 0.3 for an early metal's d and 0.7 for a metal's p."}, "notes": ["Our DFT code projects the states on free atoms' orbitals, made orthogonal by Löwdin's method, and our own script averages over energy, so counts and shares are approximate.", "A shell's centre is the mean energy of the middle 80% of its filled states, over all its element's atoms, and its marks are the means around their 10% and 90% points. Its count includes its share of the bonds, so a formally empty shell has one too.", "What a shell has below the lowest energy that is counted, as in the 2s bands of N, O and F, is left out, so its count can be short.", "Energies are from the valence-band top, and states are counted down to −12 eV, or −17 for Sn 5s. A shell may have gaps between its marks, so its centre is a mean and needn't be a level. Weight in a distant band can pull a mark far out, and the centre too.", "The shares of the highest filled and the lowest empty state are means over any states that are degenerate with them. Those within 0.3 eV can differ, since a flatter band nearby can outweigh that state.", "The rest of the states lies in shells that aren't named, such as most elements' outer s, or in no orbital, as between the atoms. Most metals' empty p shells aren't projected on, so their neighbours' counts and shares take in part of that weight.", "These states are calculated without spin–orbit coupling, which would split Au 5d and Sn 5p.", "The remaining notes are on the crystal's structure and ground state.", "The gap in r²SCAN+rVV10 is typically 20 to 30% too narrow, by our tests."], "values": {"filled_shells": {"N 2p": {"electrons_per_atom": 3.7, "centre_eV": -3.48, "lower_mark_eV": -6.8, "upper_mark_eV": -1.7}, "H 1s": {"electrons_per_atom": 0.7, "centre_eV": -5.13, "lower_mark_eV": -9.2, "upper_mark_eV": -2.2}, "Au 5d": {"electrons_per_atom": 9.5, "centre_eV": -2.21, "lower_mark_eV": -5.2, "upper_mark_eV": -1.2}, "Sn 5s": {"electrons_per_atom": 1.0, "centre_eV": -6.66, "lower_mark_eV": -10.9, "upper_mark_eV": -2.1}, "Sn 5p": {"electrons_per_atom": 1.6, "centre_eV": -3.09, "lower_mark_eV": -7.2, "upper_mark_eV": -0.9}, "C 2p": {"electrons_per_atom": 2.9, "centre_eV": -3.79, "lower_mark_eV": -8.6, "upper_mark_eV": -0.5}}, "shares_within_0.3_eV_of_the_valence_band_top_percent": {"C 2p": 81, "Au 5d": 10, "the rest": 8}, "shares_within_0.3_eV_of_the_conduction_band_bottom_percent": {"C 2p": 58, "N 2p": 17, "H 1s": 4, "Sn 5p": 2, "the rest": 19}, "shares_of_the_highest_filled_state_percent": {"C 2p": 78, "Au 5d": 12, "N 2p": 1, "the rest": 9}, "shares_of_the_lowest_empty_state_percent": {"C 2p": 56, "N 2p": 17, "H 1s": 5, "Sn 5p": 2, "the rest": 20}}, "structure": {"cell": {"a": 14.351, "b": 18.52, "c": 7.324, "beta": 113.14}, "sites": [["N", "8f", 0.1043, 0.1944, 0.5822], ["H", "4e", 0, 0.5148, 0.25], ["H", "8f", -0.0022, 0.0833, 0.9205], ["H", "8f", 0.1027, 0.3149, 0.1002], ["H", "8f", 0.1046, 0.4475, 0.1062], ["H", "8f", 0.1206, 0.0073, 0.8476], ["H", "8f", 0.1379, 0.4069, 0.639], ["H", "8f", 0.1983, 0.4883, 0.934], ["H", "8f", 0.2401, 0.1659, 0.4401], ["Au", "4c", 0.25, 0.25, 0], ["Sn", "4e", 0, 0.19, 0.25], ["C", "4e", 0, 0.3052, 0.25], ["C", "4e", 0, 0.4562, 0.25], ["C", "8f", 0.0575, 0.3434, 0.1667], ["C", "8f", 0.0582, 0.4185, 0.1682], ["C", "8f", 0.0774, 0.0852, 0.0183], ["C", "8f", 0.11, 0.1301, 0.1852], ["C", "8f", 0.1463, 0.0427, 0.9761], ["C", "8f", 0.1575, 0.2138, 0.7393], ["C", "8f", 0.2129, 0.132, 0.3087], ["C", "8f", 0.2178, 0.4097, 0.7352], ["C", "8f", 0.2487, 0.0454, 0.0992]], "relaxed_in": "r²SCAN+rVV10", "starting_structure": "a measured one from the Crystallography Open Database"}, "ground_state": {"method": "r²SCAN+rVV10", "program": "our DFT code", "energy_above_hull_meV_per_atom": 254, "magnetic_order": "none"}, "run_times": {"this_property": ["Our DFT code, r²SCAN+rVV10 single point with density of states (78 atoms, 36 k-points, 324-point k-mesh for the density of states): 4.2 min on 16 vCPUs (AMD EPYC)."]}}